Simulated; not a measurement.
{"formula": "WPd7Pt4", "space_group": "P-1", "property": "relaxed structure and formation energy", "method": {"name": "r²SCAN", "program": "dft", "known_error": "On alloys and other crystals with few anions or none in our tests, it missed measured formation enthalpies by 0.05 eV per atom and volumes by 1.5% on average. Its competing phases and elements may have used any of our builds. Put on one zero, their energies agreed within 0.13 meV per atom in nine of ten, but about one magnetic run in fifty ended in another state."}, "notes": ["A learned potential took the relaxation's first steps, and DFT finished it. No distortion of lower symmetry was looked for, except any that an order of spins or orbitals brings, so the crystal may be unstable against one.", "The values with spin–orbit coupling rest on a further run, with no atom moved. All the others leave it out.", "The hull is built from a list of measured and predicted phases of these elements, in the same method. Most of those were relaxed by a learned potential and then loosely by DFT, which in a few left the potential's cell as it was.", "In our tests the cohesive energies of 22 transition metals missed by 0.4 eV per atom on average, and a compound carries its elements' errors in proportion.", "The states at the Fermi level are averaged over about 0.1 eV.", "A label such as Pd1 counts that element's sites, in the structure's order.", "The formation energy is relative to bcc W, fcc Pd (ferromagnetic in r²SCAN, unlike the real metal; the moments lower that metal by about 10 meV per Pd atom) and fcc Pt.", "Our list of phases has no other structure of this formula, so none was compared."], "values": {"formation_energy_eV_per_atom": -0.108, "energy_above_hull_meV_per_atom": 32, "cohesive_energy_eV_per_atom": 5.06, "band_gap_eV": 0.0, "states_at_fermi_level_per_eV_per_atom": 0.92, "unenhanced_sommerfeld_coefficient_mJ_per_K2_per_mol_of_atoms": 2.16, "density_g_per_cm3": 15.74, "volume_Å3_per_atom": 15.02, "magnetic_order": "none", "formation_energy_with_spin_orbit_eV_per_atom": -0.104, "band_gap_with_spin_orbit_eV": 0.0, "states_at_fermi_level_with_spin_orbit_per_eV_per_atom": 0.84, "dimensions_of_bonding": 3, "is_polar": false, "nearest_neighbours_Å": {"W–Pt": 2.68, "Pd–Pt": 2.71, "Pt–Pt": 2.71, "Pd–Pd": 2.73}, "neighbours": {"W": "4 Pt (2 at 2.68 and 2 at 2.71 Å) and 8 Pd (4 at 2.74, 2 at 2.77 and 2 at 2.79 Å) [cuboctahedron]", "Pd1": "8 Pd at 2.73 to 2.80 Å, 2 Pt at 2.73 Å and 2 W at 2.79 Å [cuboctahedron]", "Pd2": "6 Pt at 2.71 to 2.85 Å, 5 Pd at 2.73 to 2.83 Å and 1 W at 2.74 Å [cuboctahedron]", "Pd3": "6 Pd at 2.75 to 2.80 Å and 6 Pt (1 at 2.77, 4 at 2.79 and 1 at 2.80 Å) [cuboctahedron]", "Pd4": "3 Pt (1 at 2.72, 1 at 2.73 and 1 at 2.74 Å), 2 W at 2.74 and 2.77 Å and 7 Pd at 2.74 to 2.84 Å [cuboctahedron]", "Pt1": "1 W at 2.68 Å, 3 Pt (1 at 2.71, 1 at 2.78 and 1 at 2.94 Å) and 8 Pd at 2.72 to 2.84 Å [cuboctahedron]", "Pt2": "3 Pt (1 at 2.71, 1 at 2.78 and 1 at 2.82 Å), 1 W at 2.71 Å and 8 Pd at 2.71 to 2.85 Å [cuboctahedron]"}, "lowest_mixture_of_other_formulas": [{"formula": "WPd5Pt6", "space_group": "Immm", "share_of_atoms": 0.5, "formation_energy_eV_per_atom": -0.165, "structure_is_by_analogy": true}, {"formula": "WPd6Pt2", "space_group": "C2/m", "share_of_atoms": 0.375, "formation_energy_eV_per_atom": -0.153, "structure_is_from": "Alexandria"}, {"formula": "Pd", "share_of_atoms": 0.125}], "energy_above_that_mixture_meV_per_atom": 32}, "structure": {"cell": {"a": 4.769, "b": 5.583, "c": 7.305, "alpha": 101.19, "beta": 108.7, "gamma": 90.21}, "sites": [["W", "1a", 0, 0, 0], ["Pd", "1c", 0, 0.5, 0], ["Pd", "2i", -0.0001, 0.1689, 0.6716], ["Pd", "2i", 0.4926, 0.4176, 0.6642], ["Pd", "2i", 0.4971, 0.2458, 0.9998], ["Pt", "2i", 0.0035, 0.6777, 0.6777], ["Pt", "2i", 0.4888, 0.0803, 0.3268]], "relaxed_in": "r²SCAN", "before_relaxation": {"source": "a calculated one from the Alexandria database", "space_group": "P-1", "cell": {"a": 4.814, "b": 5.63, "c": 7.368, "alpha": 101.15, "beta": 108.78, "gamma": 90.18}, "sites": [["W", "1a", 0, 0, 0], ["Pd", "1c", 0, 0.5, 0], ["Pd", "2i", 0.0003, 0.1682, 0.6712], ["Pd", "2i", 0.4924, 0.4174, 0.6638], ["Pd", "2i", 0.4976, 0.246, 0.9999], ["Pt", "2i", 0.0036, 0.6773, 0.6772], ["Pt", "2i", 0.4884, 0.0802, 0.3269]]}}, "notes_on_the_results": {"notes": ["No lower state came from starting with parallel or opposed spins."]}, "run_times": {"relaxation_and_ground_state": ["The learned potential PET-MAD, first guess at the structure, which DFT may not use (12 atoms): 13 s on 4 vCPUs (AMD EPYC).", "r²SCAN single point (12 atoms, 48 k-points, spin-polarised): 23 s on 4 vCPUs (AMD EPYC).", "r²SCAN single point, 20 runs: from 9 s (12 atoms, 240 k-points, light settings) to 96 s (24 atoms, 120 k-points, spin-polarised, light settings) on 16 vCPUs, summing to 9.6 min.", "r²SCAN relaxation (12 atoms, 240 k-points, 5 steps): 26 s on 16 vCPUs (AMD EPYC).", "r²SCAN single point with band energies (12 atoms, 240 k-points, bands at 580 k-points): 36 s on 16 vCPUs (AMD EPYC).", "r²SCAN single point with density of states (12 atoms, 120 k-points, 960-point k-mesh for the density of states): 18 s on 16 vCPUs (AMD EPYC).", "r²SCAN+SOC single point with density of states (12 atoms, 120 k-points, 960-point k-mesh for the density of states): 1.8 min on 16 vCPUs (AMD EPYC).", "Together these used 3.4 vCPU-hours."]}}